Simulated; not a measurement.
{"formula": "Nb2B", "space_group": "I4/mcm", "property": "electric field gradients and quadrupole couplings", "method": {"name": "r²SCAN", "program": "dft", "known_error": "In our tests on 74 crystals, 83 quadrupole couplings of various elements lay typically 10% from the measured ones, and within 25% four times in five, though small ones can be far off."}, "notes": ["The gradients are for atoms at rest. Vzz is the tensor's principal value of largest size. A coupling is the size of eQVzz/h, for the isotope's tabulated quadrupole moment Q (Stone, IAEA, INDC(NDS)-0833, 2021)."], "caution": "Some of these results are doubtful; see the notes after them.", "structure": {"cell": {"a": 5.797, "c": 4.906}, "sites": [["Nb", "8h", 0.1671, 0.6671, 0], ["B", "4a", 0, 0, 0.25]], "relaxed_in": "r²SCAN", "starting_structure": "a calculated one from the Alexandria database"}, "values": {"sites": {"Nb": {"Vzz_1e21_V_per_m2": 5.5, "asymmetry": 0.22, "isotope": "93Nb", "quadrupole_coupling_size_MHz": 42.6, "highest_NQR_line_MHz": 7.07}, "B": {"Vzz_1e21_V_per_m2": 1.38, "asymmetry": 0.0, "Vzz_axis": "along c (towards a neighbouring B)", "isotope": "11B", "quadrupole_coupling_size_MHz": 1.36, "highest_NQR_line_MHz": 0.678}}}, "ground_state": {"method": "r²SCAN", "program": "dft", "energy_above_hull_meV_per_atom": 91, "magnetic_order": "none"}, "notes_on_the_results": {"notes": ["By Löwdin's projections, B's p orbital along the axis of Vzz holds 0.70 electrons, and the two across it 0.96 each on average. These counts move charge from anions to cations, so they compare only between sites with like neighbours, and to about 0.03 electron. In our tests such counts followed large changes of a gradient, but not always those of about 10%.", "At Nb, a coarser mesh of k-points may change the gradient by up to a quarter, or by 0.04 × 10²¹ V/m² where it is small."]}, "run_times": {"this_property": ["r²SCAN single point with electric field gradients (6 atoms, 17×17×17 k-mesh): 6 s on 16 vCPUs (AMD EPYC).", "r²SCAN single point with electric field gradients (6 atoms, 13×13×13 k-mesh): 10 s on 4 vCPUs (AMD EPYC).", "r²SCAN single point (6 atoms, 1,008 k-points): 7 s on 4 vCPUs (AMD EPYC).", "Together these used 2.7 vCPU-minutes."]}}